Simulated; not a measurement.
{"formula": "Sr2Pd5Cu2Sb", "space_group": "P4/mbm", "property": "orbital make-up of the electronic states", "method": {"name": "r²SCAN, with Löwdin's projections of the states", "program": "our DFT code", "known_error": "In our tests on 61 crystals, our DFT code and VASP agreed within 0.05 eV on a centre and 1 point on a share nine times in ten, but another choice of orbitals often changes a share by 10 to 60% of itself, and typically moves a centre by 0.1 eV, or by 0.3 for an early metal's d and 0.7 for a metal's p."}, "notes": ["Our DFT code projects the states on free atoms' orbitals, made orthogonal by Löwdin's method, and our own script averages over energy, so counts and shares are approximate.", "A shell's centre is the mean energy of the middle 80% of its filled states, over all its element's atoms, and its marks are the means around their 10% and 90% points. Its count includes its share of the bonds, so a formally empty shell has one too.", "Energies are from the Fermi level, and states are counted down to −12 eV, or −17 for Sb 5s and Sb 5p. A shell may have gaps between its marks, so its centre is a mean and needn't be a level. Weight in a distant band can pull a mark far out, and the centre too.", "Densities of states are of both spins, and are converged to about 5%, except beside narrow peaks and in dips. Those at the Fermi level are averaged over about 0.1 eV, so beside a steep edge they take in its tail.", "The rest of the states lies in shells that aren't named, such as most elements' outer s, or in no orbital, as between the atoms. Most metals' empty p shells aren't projected on, so their neighbours' counts and shares take in part of that weight.", "The empty d shell of Sr is projected on for the shares, and not for the counts.", "The d shell of Sr is wide enough to take in part of the neighbours' states, so its weight at the Fermi level can be too high.", "These states are calculated without spin–orbit coupling, which would split Sb 5p."], "values": {"filled_shells": {"Pd 4d": {"electrons_per_atom": 9.5, "centre_eV": -2.75, "lower_mark_eV": -4.2, "upper_mark_eV": -1.4}, "Cu 3d": {"electrons_per_atom": 9.8, "centre_eV": -2.67, "lower_mark_eV": -3.9, "upper_mark_eV": -1.5}, "Sb 5s": {"electrons_per_atom": 1.7, "centre_eV": -9.62, "lower_mark_eV": -10.5, "upper_mark_eV": -3.6}, "Sb 5p": {"electrons_per_atom": 3.7, "centre_eV": -3.26, "lower_mark_eV": -5.4, "upper_mark_eV": -0.5}}, "states_at_the_fermi_level_per_eV_per_atom": 0.19, "mean_states_per_eV_per_atom_in_ranges_from_the_fermi_level": {"−1.5 to 0 eV": 0.64, "−0.3 to 0 eV": 0.21, "0 to 0.3 eV": 0.2, "0 to 1.5 eV": 0.28}, "shares_at_the_fermi_level_percent": {"Pd 4d": 34, "Sb 5p": 22, "Sr 4d": 11, "Cu 3d": 5, "Sb 5s": 3, "the rest": 25}, "states_at_the_fermi_level_per_eV_per_atom_of_its_element": {"Sr 4d": 0.1, "Pd 4d": 0.13, "Cu 3d": 0.048, "Sb 5s": 0.049, "Sb 5p": 0.42}}, "structure": {"cell": {"a": 9.825, "c": 3.793}, "sites": [["Sr", "4g", 0.1749, 0.6749, 0], ["Pd", "2c", 0, 0.5, 0.5], ["Pd", "8j", 0.0641, 0.2102, 0.5], ["Cu", "4g", 0.3763, 0.8763, 0], ["Sb", "2a", 0, 0, 0]], "relaxed_in": "r²SCAN", "starting_structure": "a calculated one from the Alexandria database"}, "ground_state": {"method": "r²SCAN", "program": "our DFT code", "energy_above_hull_meV_per_atom": 47, "magnetic_order": "none"}, "notes_on_the_results": {"notes": ["Within 1.5 eV of the Fermi level the density of states, per eV and atom and averaged over about 0.1 eV, is highest (1.35) at the lower end of that range. Within 1.5 eV of the Fermi level it is lowest (0.19) at −0.05 eV."]}, "run_times": {"this_property": ["Our DFT code, r²SCAN single point with density of states, 2 runs (20 atoms, 144 k-points, 833-point k-mesh for the density of states): 69 to 99 s each on 16 vCPUs (Intel Xeon).", "Of these, the runs added for the analysis of the shells (methods run: r²SCAN) used 18 vCPU-minutes.", "Of these, the runs added for the analysis of the Fermi level (methods run: r²SCAN) used 26 vCPU-minutes.", "A calculation may also rest on runs that weren't added for it."]}}